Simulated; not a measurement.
{"formula": "Y3ZnAl2", "space_group": "P4/mmm", "property": "optical response and colour of a metal", "method": {"name": "r²SCAN", "program": "dft", "known_error": "In our tests on 21 metals, its reflectance near 633 nm missed the measured one by 4 percentage points in the median, but by 19 to 28 in copper, TiN and AuAl₂, and in an earlier test by 38 in VN."}, "notes": ["The spectrum is that of independent particles, without local fields or spin–orbit coupling. The free electrons' damping isn't calculated, but taken as 0.1 eV. The transitions between bands are smeared by 0.1 eV, and their lifetimes, which would smooth peaks and dips, are left out.", "A reflectance is a flat surface's at normal incidence, and the colour is that of its mirror reflection in daylight. They and ε are means over polarisations. The film is free-standing and has that mean ε, and the sunlight is AM1.5G. The sphere is far smaller than the wavelength, and a value for a range is a mean over photon energy.", "The lowest plasmon is taken as the first energy at which ε₁ rises through zero with an ε₂ under 2, or under 5 if that zero is sharp. The strongest peak of energy loss can lie far higher. Over 8 eV ε₁ often grazes zero, so the plasmon can be many eV wide, and another zero could have counted. Its energy hasn't been tested against measurement."], "structure": {"cell": {"a": 3.557, "c": 10.994}, "sites": [["Y", "1a", 0, 0, 0], ["Y", "2g", 0, 0, 0.3399], ["Zn", "1d", 0.5, 0.5, 0.5], ["Al", "2h", 0.5, 0.5, 0.1716]], "relaxed_in": "r²SCAN", "starting_structure": "a calculated one from the Alexandria database"}, "values": {"unscreened_plasma_energy_of_free_electrons_eV": 3.33, "least_unscreened_plasma_energy_over_polarisations_eV": 2.86, "polarisation_of_plasmon_and_onset": "across c", "lowest_plasmon_eV": 13.3, "interband_onset_eV": null, "reflectance_percent": {"450 nm": 57, "550 nm": 59, "633 nm": 59, "650 nm": 59}, "permittivity_at_633_nm": {"ε1": 1.3, "ε2": 29}, "interband_ε2": {"0.5 eV": 16, "0.75 eV": 13, "1 eV": 12, "1.25 eV": 25, "1.5 eV": 36, "2 eV": 28, "3 eV": 16, "5 eV": 4.3}, "colour_CIELAB": {"L*": 81, "a*": 0, "b*": 1, "C*": 1}, "sunlight_absorbed_by_an_opaque_piece_percent": 44, "daylight_through_a_10_nm_film_percent": 17, "width_of_hyperbolic_range_eV": 0.0, "absorption_of_a_small_sphere_in_water_um2_per_um3": {"400 to 700 nm": 13, "700 to 1350 nm": 3.1}, "mean_interband_ε2_from_800_to_2500_nm": 20}, "ground_state": {"method": "r²SCAN", "program": "dft", "energy_above_hull_meV_per_atom": 15, "magnetic_order": "none"}, "notes_on_the_results": {"notes": ["The free electrons' plasma energy is 3.33 eV (3.5 across c and 2.9 along c). The plasmon is given for light polarised across c, where the crystal conducts best. That polarisation's ε₁ first rises through zero at 0.66 eV, but with an ε₂ of 18 that is too damped to count as a plasmon. The lowest zero that is sharp, or has little loss, is the plasmon at 13.30 eV.", "Up to 8 eV, the mean ε₂ of the transitions between bands has local peaks of 36 at 1.5 eV and 6.3 at 6.4 eV. For light polarised across c, the ε₂ of the transitions between bands is already over 1 at 0.3 eV, the lowest energy that is looked at, so no onset is given. A clear window, in which it stays under 1 just above the plasmon, is looked for only where the plasmon lies under 5 eV.", "The absorption of a small sphere of it in water has no strong, clear peak between 0.5 and 5 eV, but rises to 119 μm² per μm³ by 5 eV. The sphere's plasmon needs ε₁ near −3.5 and a small ε₂.", "From 1.92 eV to 2.03 eV, ε₁ is negative for one polarisation and positive for another, and that is the widest of several such stretches. But to count as hyperbolic it has to be larger in size than ε₂ in both, and no such range is 0.05 eV wide. Within that stretch it comes nearest at 2.02 eV, where ε is 0.38 + 29i across c and −0.35 + 26i along c."]}, "run_times": {"this_property": ["r²SCAN single point with independent-particle optics (6 atoms, 432 k-points, 82 bands, k·p interpolation between the k-points): 44 s on 4 vCPUs (AMD EPYC)."]}}